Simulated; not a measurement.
{"formula": "ThSe3", "space_group": "P2_1/m", "property": "large polarons", "method": {"name": "r²SCAN+rVV10, by Fröhlich's model and Feynman's solution of it, from the band masses, the Born charges and the vibrations at Γ, with the response to a field in r²SCAN", "program": "dft", "known_error": "In our tests on six simple semiconductors and halides, the electrons' coupling lay within 20% of the value that follows from measurements in five (listed by Devreese, arXiv:cond-mat/0004497) and was half of it in CuCl (whose measured phonon we took from memory), and holes, edges of d or f bands and compounds of Pb, Bi or Po weren't tested."}, "notes": ["Spin–orbit coupling is left out. Where an edge is made of the levels of Th or Se, other than s levels, it can change that carrier's mass severalfold, and the other values change with the mass.", "Masses are in electron masses, at the polar phonons' energy from each band edge, and α is the Fröhlich coupling. The model leaves out short-range forces, which can trap a carrier whatever its α.", "Here k is in the reciprocal vectors of the cell that is given.", "The remaining notes are on the crystal's structure and ground state.", "The gap in r²SCAN+rVV10 is typically 20 to 30% too narrow, by our tests."], "caution": "Some of these results are doubtful; see the notes after them.", "structure": {"cell": {"a": 5.746, "b": 4.239, "c": 9.624, "beta": 97.33}, "sites": [["Th", "2e", 0.2161, 0.25, 0.3412], ["Se", "2e", 0.0355, 0.25, 0.8334], ["Se", "2e", 0.6255, 0.25, 0.8437], ["Se", "2e", 0.736, 0.25, 0.4388]], "relaxed_in": "r²SCAN+rVV10", "starting_structure": "a calculated one from the Materials Project"}, "values": {"electron_frohlich_coupling": 1.16, "electron_polaron_binding_meV": 27, "electron_polaron_mass_m_e": 0.61, "hole_frohlich_coupling": null, "hole_polaron_binding_meV": null, "hole_polaron_mass_m_e": null, "mean_longitudinal_polar_phonon_meV": 22}, "ground_state": {"method": "r²SCAN+rVV10", "program": "dft", "energy_above_hull_meV_per_atom": 6, "magnetic_order": "none"}, "notes_on_the_results": {"notes": ["ε∞ is 6.44 and ε₀ is 10.1, and 1/ε∞ − 1/ε₀, as a mean over directions, is 0.0538. The longitudinal polar modes that screen most lie between 20 and 24 meV.", "Electrons, at the zone-boundary point k = (0.5, 0, 0): the conductivity mass is 0.43, and α uses ⟨√m⟩² = 0.72. Summed over the polar modes, α is 1.16, and with a mean phonon of 23 meV the length √(ħ/2mω) is 15.2 Å. The polaron is bound by 26.9 meV, and its mass is 0.61. With the band's anisotropy, the coupling is taken to add to the polaron's mass as α = 1.79 would in a round band. By direction and band, the masses run from about 0.17 to 3.6 or more, so one mass stands for them only roughly.", "Holes, at a point near k = (0, 0.14, 0): the conductivity mass is 1.3, and α uses ⟨√m⟩² = 1.7. Summed over the polar modes, α is 1.72, and with a mean phonon of 23 meV the length √(ħ/2mω) is 9.9 Å. The polaron is bound by 39.7 meV, and its mass is 2.0. With the band's anisotropy, the coupling is taken to add to the polaron's mass as α = 2.31 would in a round band. By direction and band, the masses run from about 0.56 to 9.1 or more, so one mass stands for them only roughly. None of these numbers for the holes counts as a value, since in r²SCAN+rVV10 another valley at a point near k = (0.33, 0, −0.05), or a flat stretch of the band, lies within 0.05 eV of their edge, and the model leaves that out.", "With so narrow a calculated gap, ε∞ and a light band's mass can be far off, and the polarons' values with them."]}, "run_times": {"this_property": ["r²SCAN+rVV10 finite-difference Γ-point phonons with their ground state (8 atoms, 72 k-points): 91 s on 16 vCPUs (Intel Xeon).", "r²SCAN DFPT permittivity and Born charges with their ground state (8 atoms, 72 k-points, further k-points of its own for the field's response): 40 s on 16 vCPUs (AMD EPYC).", "r²SCAN+rVV10 single point with band energies, 2 runs (8 atoms, 48 k-points): 13 s (bands at 105 k-points) and 33 s (bands at 393 k-points) on 16 vCPUs (Intel Xeon).", "r²SCAN+rVV10 single point with band energies, 3 runs (8 atoms, 48 k-points): from 13 s (bands at 1 k-point) to 20 s (bands at 22 k-points) on 4 vCPUs (Intel Xeon), summing to 50 s.", "Together these used 51 vCPU-minutes."]}}